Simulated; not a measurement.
{"formula": "Co2ZnAl", "space_group": "Fm-3m", "property": "magnetic ordering temperature, exchange couplings and magnons", "method": {"name": "r²SCAN linear response, with a classical Monte Carlo", "program": "The DFT code and UppASD 6.0.2"}, "notes": ["The spins are turned slightly, with all the electrons free to relax, and the energy is mapped on E = −Σ J e·e over pairs of unit vectors, so a positive J favours parallel spins.", "The Curie–Weiss temperature is much rougher than an ordering temperature, and can have the wrong sign where couplings compete.", "A coupling's neighbours are the number of such pairs that an atom of its first site has, on average.", "The remaining notes are on the crystal's structure and ground state.", "r²SCAN puts the magnetic metals Cr, Fe and Co too low in energy beside many of their compounds, so one that has been made can seem unstable, most of all where that element is among its competing phases.", "r²SCAN can give a metal moments that are too large, or that the real one lacks, and can choose the wrong order."], "caution": "Some of these results are doubtful; see the notes after them.", "values": {"neel_temperature_K": 99, "mean_field_temperature_K": 179, "curie_weiss_temperature_K": -554, "model_keeps_the_order": true, "magnon_bandwidth_meV": 282, "mean_spins_with_what_they_induce_μB": {"Co": 0.54}, "chief_couplings": [{"pair": "Co–Co", "distance_Å": 2.84, "neighbours": 6, "spins": "half opposed", "J_meV": -11.8}, {"pair": "Co–Co", "distance_Å": 4.02, "neighbours": 12, "spins": "half opposed", "J_meV": -1.7}, {"pair": "Co–Co", "distance_Å": 4.92, "neighbours": 8, "spins": "half opposed", "J_meV": {"from": -0.6, "to": 1.6}}, {"pair": "Co–Co", "distance_Å": 5.68, "neighbours": 6, "spins": "opposed", "J_meV": -6.2}, {"pair": "Co–Co", "distance_Å": 6.36, "neighbours": 12, "spins": "opposed", "J_meV": -0.46}, {"pair": "Co–Co", "distance_Å": 6.36, "neighbours": 6, "spins": "parallel", "J_meV": 0.16}, {"pair": "Co–Co", "distance_Å": 6.36, "neighbours": 6, "spins": "parallel", "J_meV": -0.12}, {"pair": "Co–Co", "distance_Å": 8.53, "neighbours": 6, "spins": "half opposed", "J_meV": -2.1}, {"pair": "Co–Co", "distance_Å": 8.53, "neighbours": 24, "spins": "half opposed", "J_meV": -0.1}]}, "structure": {"cell": {"a": 5.685}, "sites": [["Co", "8c", 0.25, 0.25, 0.25], ["Zn", "4a", 0, 0, 0], ["Al", "4b", 0.5, 0.5, 0.5]], "relaxed_in": "r²SCAN", "starting_structure": "a calculated one from the Alexandria database"}, "ground_state": {"method": "r²SCAN", "program": "dft", "energy_above_hull_meV_per_atom": 96, "magnetic_order": "antiferromagnetic"}, "notes_on_the_results": {"notes": ["The state that began with all its spins parallel has lost its moments, and lies 17 meV per spin above this order in r²SCAN, which is far less than parallel spins do in the model. So its spins don't follow the model, and none of these values can be relied on.", "In this calculation it is a metal.", "All of one atom's couplings add up to: Co +42.1 meV. In such a sum each counts as positive where it favours this order. The model fades them out between 12 and 24 Å, and each sum is of the faded ones, though the chief couplings are given whole. Pairs that the crystal's symmetry relates have different couplings in this order, which no Heisenberg model on a rigid lattice would give. One cause may be that the order strains the cell, so that the pairs' lengths differ from those listed by up to 0.02 Å. The couplings are therefore averaged, and then add up to: Co +46.3 meV. In the model, parallel spins lie 95 meV per spin above this order, with the structure held.", "In the model this order is stable against every small turn, so no spiral, canting or other order lies lower. That is for the averaged couplings. With those that were calculated, a small turn lowers this order's energy. But the DFT code, with all the couplings that its k-mesh gives and none faded out, warned that the order is unstable. So it is doubtful that the order holds, though the model keeps it.", "Moments this small change their size as they turn, which the model leaves out, so the temperatures may be wrong by a factor of two or more. Couplings that oppose this order cancel 61% of those that favour it. The Monte Carlo's figure is sensitive to errors in that share.", "The magnons are from linear spin-wave theory without anisotropy, and long waves travel at 140 km/s. But the long waves depend too much on distant couplings for that to be given as a value. The higher magnons would be broadened by the electrons' spin flips. The model holds these small moments at a fixed size, so its magnons may be far off.", "The response is on a k-mesh of 864 points, with a smearing of 0.1 eV.", "A metal's distant couplings converge slowly. In our test on 142 metals of up to 16 atoms, by the force theorem, a k-mesh 1.5 times as fine, with the couplings faded out by 36 Å, changed the mean-field temperature by a median 1%. It changed those stiffnesses and magnon speeds that we would give as values by a median 3%, and one in ten by over 14%, and it reversed the order's stability against small turns in 9 of the metals."]}, "run_times": {"this_property": ["r²SCAN single point (8 atoms, 196 k-points, spin-polarised, light settings): 10 s on 4 vCPUs (Intel Xeon).", "r²SCAN single point with exchange couplings (8 atoms, 864 k-points, spin-polarised): 9.8 min on 4 vCPUs (Intel Xeon).", "UppASD, classical Heisenberg Monte Carlo temperature scan with the model's ground state and spin waves (4 spins and 5,032 couplings per cell, supercells of some thousands of spins): 9.2 min on 4 vCPUs (AMD EPYC).", "Together these used 77 vCPU-minutes."]}}